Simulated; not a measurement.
{"formula": "Sn2TeSe", "space_group": "R3m", "property": "surface energy and work function", "of": {"face": "(0 0 0 1)", "terminations": ["Sn, with Te at 1.70 Å beneath it as cut", "Se, with Sn at 1.48 Å beneath it as cut"]}, "method": {"name": "r²SCAN+rVV10 on a slab", "program": "dft", "known_error": "In our r²SCAN tests, work functions were 0.2 eV too low on average and up to 0.7 (37 faces of 16 crystals), and five elements' mean surface energies within 21% of measurement; compounds' are untested."}, "notes": ["The surface stress is rough: in our test on one face of a metal, it went from 0.8 to 1.9 N/m with the mesh and the thickness.", "Layers, chains or molecules can stay where the learned potential left them, with forces under the limit, so the outer atoms' moves are unsure.", "The cut breaks 19.6 Sn–Se (3.31 Å) bonds per nm², for the two new faces together.", "The slab's two sides differ, so its energy and stress are their means, and any pair of numbers is in the order of the terminations.", "The slab is bare and stoichiometric. A learned potential (PET-OMat) chose its cut and starting positions, from which r²SCAN+rVV10 relaxed it, with its middle held. A reconstruction may have been missed, and no other thickness was tried.", "The values leave out spin–orbit coupling."], "caution": "The crystal's structure or ground state is in some doubt; see the notes after the results.", "values": {"mean_surface_energy_J_per_m2": 0.36, "work_function_eV": [3.41, 5.71], "mean_tensile_surface_stress_averaged_over_directions_N_per_m": 1.9, "outer_atoms_move_out_from_slab_middle_A": [{"Sn": 0.23}, {"Se": 0.2}]}, "structure": {"cell": {"a": 4.202, "c": 24.507}, "sites": [["Sn", "3a", 0, 0, 0], ["Sn", "3a", 0, 0, 0.1809], ["Te", "3a", 0, 0, 0.4027], ["Se", "3a", 0, 0, 0.5747]], "relaxed_in": "r²SCAN+rVV10", "starting_structure": "a calculated one from the Alexandria database", "slab": {"atoms": 8, "thickness_A": 16.3, "surface_cell": {"a": 4.2, "b": 4.2, "gamma": 120.0}}}, "ground_state": {"method": "r²SCAN+rVV10", "program": "dft", "energy_above_hull_meV_per_atom": 86, "magnetic_order": "none"}, "notes_on_the_results": {"notes": ["Another cut of this face gives 0.32 J/m², as the mean of its two sides.", "The remaining notes are on the crystal's structure and ground state.", "Another structure of this formula, one from Alexandria in space group R-3m, lies 54 meV per atom below the crystal.", "The ground state's bands, in r²SCAN+rVV10, touch or overlap only slightly, and that functional can close a real gap."]}, "run_times": {"this_property": ["The learned potential PET-OMat, first guess at the structure, which DFT may not use (4 atoms): 11 s on 4 vCPUs (AMD EPYC).", "The learned potential PET-OMat, screening and relaxations of candidate slabs, 3 runs (at most 112 atoms): from 23 s (1 face) to 2.8 min (13 faces) on 16 vCPUs (AMD EPYC), summing to 4.0 min.", "r²SCAN+rVV10 relaxation in a fixed cell, 6 runs (cell with vacuum): from 9 s (8 atoms, 81 k-points, 5 steps) to 6.3 min (40 atoms, 18 k-points, 11 steps) on 16 vCPUs, summing to 12 min.", "r²SCAN+rVV10 single point, 6 runs: from 33 s (8 atoms, 988 k-points) to 66 s (40 atoms, 39 k-points, cell with vacuum) on 16 vCPUs (AMD EPYC), summing to 4.3 min.", "r²SCAN+rVV10 single point, 5 runs: from 12 s (8 atoms, 169 k-points, cell with vacuum) to 2.8 min (4 atoms, 1,794 k-points) on 4 vCPUs, summing to 5.2 min.", "r²SCAN+rVV10 single point with band energies, 3 runs (cell with vacuum): from 2.5 min (20 atoms, 78 k-points, bands at 24 k-points) to 3.6 min (40 atoms, 39 k-points, bands at 15 k-points) on 16 vCPUs (Intel Xeon), summing to 9.2 min.", "Together these used 8.3 vCPU-hours.", "These runs were for 6 cuts of its faces together."]}}